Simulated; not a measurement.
{"material": "Pnma Ru₄Si₃(001) on Pm-3m ZrIr₃(100)", "family": "joints between two conductors", "design": {"substrate": "ZrIr3", "film": "Ru4Si3", "fit": 1}, "method": "One abrupt interface between two stoichiometric slabs in vacuum, at 0 K, with the film strained to the substrate. Indices are on the axes of each space group's standard setting. Each crystal was relaxed beforehand in r²SCAN+rVV10 in VASP. The learned potential PET-MAD ranked its faces and endings, and with D3 chose the arrangement, and but for magnetic metals and some other magnets set the film's thinning and inner displacements and each slab's far face, which DFT holds as they are. r²SCAN+rVV10 in our DFT code (PAW, 480 eV, dipole correction) relaxed up to 6 Å on each side of the interface, and the same atoms of each slab alone, for up to three pairs of endings. The values are those of the pair with the highest work of separation less the cost of its two cuts, which is the potential's less what the bare slabs gain in DFT.", "check_against_measurements": {"summary": "The works were compared with published values for 30 pairs. The 6 pairs of solid elements, whose values rest on estimated surface energies, were 0.27 J/m² off (root mean square), but the 24 of a metal on a carbide, nitride or boride, mostly measured as liquid drops and then raised by 28% (the median by which the solid metals' calculated surface energies exceed their liquids' measured surface tensions), were 1.3 J/m² too high on average, and their differences hardly beat predicting none (1.15 against 1.26 J/m²). The work functions of 41 faces, nearly all of elements, were 0.31 eV off, and 0.11 eV too low on average. Works between other compounds, and the distance, are unchecked. About a fifth of the library was added after this comparison: most of its magnets, ordered alloys and semimetals, every crystal of over 24 atoms, and those with Pr, Nd or a noble gas.", "properties": {"work of separation": {"bar": "missed, with an error in a change of 1.18 J/m², against a bar of 0.45 and 1.44 for predicting no change", "least_change_taken_as_resolved": "1.45 J/m²"}, "contact potential": {"bar": "missed, with an error in a change of 0.41 eV, against a bar of 0.30 and 0.82 for predicting no change", "least_change_taken_as_resolved": "0.45 eV"}}}, "warnings": ["Only those faces of Ru₄Si₃ that have small cells were tried, so it may have one of lower energy.", "Nothing tests how far the two crystals would react in time, or whether this interface could be grown. Other faces, endings or oxygen contents can give very different values."], "substrate": {"formula": "ZrIr3", "space_group": "Pm-3m", "lattice_lengths_A": [3.943, 3.943, 3.943], "face": "(100)", "cells_in_the_ending": 1, "outer_planes_before_relaxing": "ZrIr, Ir₂ at 2.0 Å", "on_the_relaxed_bare_face": "each element's outermost atom lies at a depth of 0.0 Å for Zr and 0.0 Å for Ir", "bare_work_function_eV": 4.78}, "film": {"formula": "Ru4Si3", "space_group": "Pnma", "lattice_lengths_A": [5.172, 4.007, 17.111], "face": "(001)", "cells_in_the_ending": 1, "outer_planes_before_relaxing": "RuSi, Ru at 1.0 Å, Si at 1.5 Å, Ru at 2.3 Å", "on_the_relaxed_bare_face": "each element's outermost atom lies at a depth of 0.0 Å for Si and 0.1 Å for Ru", "note": "The lattice lengths are the unstrained crystal's, and the bare levels the strained film's.", "bare_work_function_eV": 4.55}, "fit": "3 cells of Ru₄Si₃(001) on 4 of ZrIr₃(100), with [010] along [010], in 62.2 Å² and 132 atoms; the film is strained by +1.6% and −1.6% in the plane and +0.3% along its normal", "values": {"work_of_separation_J_per_m2": 4.87, "shortest_distance_across_A": 2.26, "contact_potential_eV": -0.23}, "standard_errors": {"work_of_separation_J_per_m2": 0.08, "contact_potential_eV": 0.19, "shortest_distance_across_A": 0.01}, "definitions": {"work_of_separation_J_per_m2": "The energy to part the interface into two relaxed slabs, with the film still strained.", "shortest_distance_across_A": "The shortest distance between an atom of the substrate and one of the film.", "contact_potential_eV": "The film's work function less the substrate's, on the bare faces that join.", "standard_errors": "Rough allowances for tied endings, a field in a slab, charge in r²SCAN's bands or a semimetal's gap on the k-mesh. They aren't statistical, and leave out the method's own error."}, "search": ["the learned potential PET-MAD, with D3's dispersion, relaxed 48 placings of 6 pairs of endings, and has a work of separation of 4.95 J/m² for this one", "ZrIr₃ ends, before relaxing and in one cell of its face, in ZrIr, Ir₂ at 2.0 Å", "Ru₄Si₃ ends, before relaxing and in one cell of its face, in RuSi, Ru at 1.0 Å, Si at 1.5 Å, Ru at 2.3 Å"], "other_endings": ["in the same DFT with ZrIr₃ ending in Ir₂, ZrIr at 2.0 Å, which ranks 0.13 J/m² behind: contact potential −0.60 eV and work of separation 4.72 J/m², with a bare work function of 5.15 eV for ZrIr₃ and Si–Ir nearest across (its joined cell's furthest atom, of Ru, moved 0.61 Å)", "in the same DFT with ZrIr₃ ending in Ir₂, ZrIr at 2.0 Å and Ru₄Si₃ ending in RuSi, RuSi at 1.1 Å, RuSi at 2.4 Å, which ranks 0.20 J/m² behind: contact potential −0.49 eV and work of separation 4.63 J/m², with a bare work function of 5.15 eV for ZrIr₃, a bare work function of 4.66 eV for Ru₄Si₃ and Si–Ir nearest across (its joined cell's furthest atom, of Ir, moved 0.45 Å)", "another pair of endings ties with the first, in this ranking or in the potential's alone, so its values could have come first"], "bonding": "shortest distance across 2.26 Å (Si–Ir, the film's atom first); contacts within 1.17 times their covalent radii and 0.7 Å of both atoms' shortest: Si–Ir 4.8 per nm² at 2.26–2.47 Å, Ru–Ir 4.8 per nm² at 2.37–2.72 Å, Ru–Zr 12.9 per nm² at 2.82–3.37 Å, Si–Zr 6.4 per nm² at 2.83–2.87 Å", "structure": {"cell_A": [[3.943, 0.0, 0.0], [0.0, 15.771, 0.0], [0.0, 0.0, 40.96]], "symbols": "Ir Ir Zr Ir Ir Ir Zr Ir Ir Ir Zr Ir Ir Ir Zr Ir Ir Ir Zr Ir Ir Ir Zr Ir Ir Ir Zr Ir Ir Ir Zr Ir Ir Ir Zr Ir Ir Ir Zr Ir Ir Ir Zr Ir Ir Ir Zr Ir Si Ru Ru Si Si Ru Ru Si Ru Ru Si Ru Ru Si Si Ru Ru Si Si Ru Ru Si Ru Ru Si Ru Ru Si Si Ru Ru Si Si Ru Ru Si Ru Ru Si Ru Ru Si Si Ru Ru Si Si Ru Ru Si Ru Ru Si Ru Ru Si Si Ru Ru Si Si Ru Ru Si Ru Ru Si Ru Ru Si Si Ru Ru Si Si Ru Ru Si Ru Ru Si Ru Ru Si", "substrate_atoms": 48, "positions_from_the_learned_potential_A": [[0.0, 1.97, 6.73], [1.98, 15.77, 6.73], [0.0, 0.0, 8.62], [1.97, 1.97, 8.58], [0.0, 1.97, 10.58], [1.97, 15.77, 10.58], [3.94, 0.01, 12.55], [1.97, 1.98, 12.56], [0.0, 1.97, 14.54], [1.97, 15.76, 14.55], [3.94, 15.77, 16.58], [1.97, 1.98, 16.37], [0.0, 5.92, 6.73], [1.98, 3.94, 6.73], [0.0, 3.94, 8.62], [1.97, 5.91, 8.58], [0.0, 5.91, 10.58], [1.97, 3.94, 10.58], [3.94, 3.95, 12.56], [1.97, 5.9, 12.57], [0.0, 5.92, 14.61], [1.97, 3.96, 14.56], [0.0, 3.95, 16.58], [1.97, 5.96, 16.52], [0.0, 9.86, 6.73], [1.98, 7.88, 6.73], [0.0, 7.89, 8.62], [1.97, 9.86, 8.58], [0.0, 9.86, 10.58], [1.97, 7.88, 10.58], [0.0, 7.86, 12.52], [1.97, 9.85, 12.52], [0.0, 9.86, 14.45], [1.97, 7.87, 14.51], [0.0, 7.94, 16.5], [1.97, 9.86, 16.22], [0.0, 13.8, 6.73], [1.98, 11.82, 6.73], [0.0, 11.83, 8.62], [1.97, 13.8, 8.58], [0.0, 13.8, 10.58], [1.97, 11.83, 10.58], [0.0, 11.85, 12.51], [1.97, 13.81, 12.55], [0.0, 13.8, 14.55], [1.97, 11.83, 14.48], [3.94, 11.78, 16.52], [1.97, 13.75, 16.42], [3.94, 10.5, 34.23], [3.94, 13.28, 34.19], [1.97, 11.4, 33.16], [1.97, 14.19, 33.23], [3.94, 12.37, 31.99], [3.94, 9.73, 31.86], [1.97, 13.18, 30.94], [1.97, 10.37, 30.57], [3.94, 11.53, 29.72], [0.0, 14.16, 29.26], [1.97, 12.96, 28.48], [1.97, 10.55, 28.01], [0.0, 12.39, 27.04], [0.0, 9.71, 26.98], [1.97, 11.54, 25.79], [1.97, 14.05, 25.7], [0.0, 10.63, 24.7], [0.0, 13.14, 24.62], [1.97, 14.94, 23.5], [1.97, 12.32, 23.4], [0.0, 14.15, 22.42], [0.0, 11.77, 21.92], [1.97, 10.55, 21.24], [1.97, 13.19, 20.7], [0.0, 14.34, 19.92], [0.0, 11.57, 19.45], [1.98, 15.07, 18.61], [1.97, 12.43, 18.46], [3.94, 5.24, 34.23], [3.94, 8.02, 34.19], [1.97, 6.14, 33.16], [1.97, 8.93, 33.23], [3.94, 7.11, 31.99], [3.94, 4.47, 31.86], [1.97, 7.92, 30.94], [1.97, 5.11, 30.57], [3.94, 6.27, 29.72], [0.0, 8.9, 29.26], [1.97, 7.7, 28.48], [1.97, 5.29, 28.01], [0.0, 7.13, 27.04], [0.0, 4.45, 26.98], [1.97, 6.29, 25.79], [1.97, 8.8, 25.7], [0.0, 5.37, 24.7], [0.0, 7.88, 24.62], [1.97, 9.7, 23.46], [1.97, 7.04, 23.36], [0.0, 8.87, 22.38], [0.01, 6.5, 21.72], [1.97, 5.25, 21.08], [1.98, 7.9, 20.7], [0.01, 9.21, 19.94], [0.0, 6.16, 19.11], [1.98, 9.75, 18.61], [1.98, 7.26, 18.48], [3.94, 15.75, 34.23], [3.94, 2.76, 34.19], [1.97, 0.88, 33.16], [1.97, 3.68, 33.23], [3.94, 1.85, 31.99], [3.94, 14.99, 31.86], [1.97, 2.66, 30.94], [1.97, 15.63, 30.57], [3.94, 1.01, 29.72], [0.0, 3.65, 29.26], [1.97, 2.45, 28.48], [1.97, 0.03, 28.01], [0.0, 1.88, 27.04], [0.0, 14.97, 26.98], [1.97, 1.03, 25.79], [1.97, 3.54, 25.7], [0.0, 0.12, 24.7], [0.0, 2.63, 24.62], [1.97, 4.51, 23.42], [1.97, 1.82, 23.43], [0.0, 3.66, 22.4], [0.0, 1.23, 22.01], [1.97, 15.77, 21.29], [1.97, 2.6, 20.82], [0.0, 3.8, 19.91], [0.0, 0.94, 19.59], [1.98, 4.17, 18.57], [1.97, 1.76, 18.62]], "relaxed_positions_A": [[0.0, 1.97, 6.73], [1.98, 15.77, 6.73], [0.0, 0.0, 8.62], [1.97, 1.97, 8.58], [0.0, 1.97, 10.58], [1.97, 15.77, 10.58], [3.94, 0.0, 12.55], [1.97, 1.98, 12.53], [0.0, 1.97, 14.55], [1.97, 15.77, 14.57], [3.94, 15.77, 16.58], [1.97, 2.0, 16.36], [0.0, 5.92, 6.73], [1.98, 3.94, 6.73], [0.0, 3.94, 8.62], [1.97, 5.91, 8.58], [0.0, 5.91, 10.58], [1.97, 3.94, 10.58], [3.94, 3.95, 12.55], [1.97, 5.91, 12.54], [0.0, 5.92, 14.6], [1.97, 3.97, 14.54], [0.0, 3.97, 16.59], [1.97, 5.94, 16.52], [0.0, 9.86, 6.73], [1.98, 7.88, 6.73], [0.0, 7.89, 8.62], [1.97, 9.86, 8.58], [0.0, 9.86, 10.58], [1.97, 7.88, 10.58], [0.0, 7.87, 12.52], [1.97, 9.85, 12.49], [0.0, 9.86, 14.47], [1.97, 7.87, 14.52], [0.0, 7.95, 16.5], [1.97, 9.85, 16.23], [0.0, 13.8, 6.73], [1.98, 11.82, 6.73], [0.0, 11.83, 8.62], [1.97, 13.8, 8.58], [0.0, 13.8, 10.58], [1.97, 11.83, 10.58], [0.0, 11.84, 12.52], [1.97, 13.81, 12.53], [0.0, 13.8, 14.57], [1.97, 11.83, 14.5], [3.94, 11.8, 16.52], [1.97, 13.78, 16.43], [3.94, 10.45, 34.26], [3.94, 13.23, 34.22], [1.97, 11.36, 33.2], [1.97, 14.15, 33.27], [3.94, 12.32, 32.02], [3.94, 9.69, 31.9], [1.97, 13.13, 30.98], [1.97, 10.33, 30.6], [3.94, 11.49, 29.75], [0.0, 14.12, 29.29], [1.97, 12.92, 28.52], [1.97, 10.5, 28.05], [0.0, 12.35, 27.08], [0.0, 9.67, 27.01], [1.97, 11.5, 25.82], [1.97, 14.01, 25.74], [0.0, 10.59, 24.74], [0.0, 13.1, 24.66], [1.97, 14.92, 23.52], [1.97, 12.28, 23.43], [0.0, 14.12, 22.45], [0.0, 11.76, 21.92], [1.97, 10.51, 21.25], [1.97, 13.15, 20.71], [0.0, 14.35, 19.99], [0.0, 11.52, 19.49], [1.97, 14.99, 18.64], [1.97, 12.38, 18.45], [3.94, 5.2, 34.26], [3.94, 7.98, 34.22], [1.97, 6.1, 33.2], [1.97, 8.89, 33.27], [3.94, 7.07, 32.02], [3.94, 4.43, 31.9], [1.97, 7.88, 30.98], [1.97, 5.07, 30.6], [3.94, 6.23, 29.75], [0.0, 8.86, 29.29], [1.97, 7.66, 28.52], [1.97, 5.25, 28.05], [0.0, 7.09, 27.08], [0.0, 4.41, 27.01], [1.97, 6.24, 25.82], [1.97, 8.75, 25.74], [0.0, 5.33, 24.74], [0.0, 7.84, 24.66], [1.97, 9.65, 23.49], [1.97, 7.01, 23.39], [0.0, 8.83, 22.4], [0.0, 6.49, 21.71], [1.97, 5.23, 21.11], [1.97, 7.87, 20.69], [0.0, 9.19, 19.94], [0.0, 6.16, 19.14], [1.97, 9.76, 18.61], [1.97, 7.24, 18.47], [3.94, 15.71, 34.26], [3.94, 2.72, 34.22], [1.97, 0.84, 33.2], [1.97, 3.63, 33.27], [3.94, 1.81, 32.02], [3.94, 14.95, 31.9], [1.97, 2.62, 30.98], [1.97, 15.58, 30.6], [3.94, 0.97, 29.75], [0.0, 3.6, 29.29], [1.97, 2.4, 28.52], [1.97, -0.01, 28.05], [0.0, 1.83, 27.08], [0.0, 14.93, 27.01], [1.97, 0.99, 25.82], [1.97, 3.5, 25.74], [0.0, 0.07, 24.74], [0.0, 2.58, 24.66], [1.97, 4.47, 23.46], [1.97, 1.78, 23.45], [0.0, 3.63, 22.43], [0.0, 1.23, 22.0], [1.97, 15.75, 21.3], [1.97, 2.58, 20.79], [0.0, 3.8, 19.95], [0.0, 0.9, 19.6], [1.97, 4.18, 18.59], [1.97, 1.7, 18.6]], "largest_force_eV_per_A": 0.071}, "run_times": ["structure search with the learned potential PET-MAD and D3 (132 atoms): 359 s on 16 vCPUs (AMD EPYC).", "r²SCAN+rVV10 relaxation of a slab in our DFT code, 7 runs (48 to 132 atoms): 47 to 1,053 s each on 16 vCPUs (AMD EPYC, Intel Xeon).", "r²SCAN+rVV10 single point of a slab in our DFT code, 7 runs (48 to 132 atoms): 25 to 450 s each on 16 vCPUs (Intel Xeon)."]}